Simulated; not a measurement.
{"material": "amorphous SiO₂/largely crystalline HfO₂ with an oxide layer of Mg, at 10.9×10¹⁴ cations/cm²", "family": "thinner and thicker dipole layers between amorphous silica and largely crystalline hafnia", "design": {"dopant": "Mg", "codopant": null, "share": 50, "cations": 12}, "added_cations_1e14_per_cm2": {"Mg": 10.88}, "method": "Learned potentials made this structure. NEP89 quenched the two films, and PET-MAD relaxed them, and then, with every mass set to 25 u, melted the middle of the stack at 5000 K, held it at 3200 K for 4.5 ps, cooled it to 1400 K in 9 ps and then to 100 K, and relaxed it. r²SCAN at 500 eV (PAW, Γ point, dipole correction) then relaxed it for up to 12 steps, towards 0.12 eV/Å. Atoms tagged 0 stayed where the potentials put them, and those tagged 2 moved as one body. The undoped stacks' and crystalline oxides' values were calculated beforehand in the DFT code, with the same PAW files. A threshold shift is the vacuum step of a blank, which is the same stack with a layer of HfO₂, less this stack's. The blank's layer has as many cations as this one. What HSE06 adds to the blank is taken from a blank with eight. No cell was tested for whether bonds still join the silica to the hafnia.", "check_against_measurements": "At this dose the method failed its check. With La, Al and Y, mean shifts from the blank were 0.37 V off, where predicting no shift gives 0.29, though the three came out in the measured order. From the stack with no layer, which wasn't the check's zero, they were 0.20 V off. The measured values were interpolated or scaled from other doses, and the other elements and quantities are unchecked at this one. Measured with Mg alone, in other stacks: −0.2 V (Ritzenthaler et al., ICICDT 2015) and −0.5 V (Sato et al., VLSI Symposium 2008), both at unknown doses.", "limits": "There is no silicon channel, gate metal or fixed charge, and the layer was put at the interface by hand. The potentials have no explicit long-range electrostatics. PET-MAD's energies favour large dipoles more than r²SCAN's do, so it probably exaggerates differences between layers. The slab's free faces can set its gap. The melt's height is fixed by an assumed volume for each oxide, which the added thickness mostly repeats.", "note": "This is one small glass. Its step scatters from glass to glass by 0.6 to 1.2 V, depending on the layer, so only the mean of many is a prediction. A state's shares are as the DFT code divides it among the atoms, and another division would give other shares.", "zero_of_the_shifts": "The blank only adds HfO₂ to HfO₂, which should shift nothing, yet its vacuum step lies 0.41 ± 0.05 V from that of the stack with no layer, for an unknown cause. So the zero of these shifts is unsure by about that much, and those from the blank were mostly more negative than the measured ones.", "threshold_shift_of_all_cells_V": {"mean": -0.498, "standard_error": 0.091, "cells": 128, "mean_from_the_stack_with_no_layer": -0.088}, "r2SCAN": {"vacuum_step_hafnia_less_silica_eV": -1.624, "slab_gap_eV": 3.904, "highest_filled_state_shares": {"O": 0.94, "Si": 0.04, "Hf": 0.0, "Mg": 0.02}, "lowest_empty_state_shares": {"O": 0.42, "Si": 0.0, "Hf": 0.53, "Mg": 0.04}, "threshold_shift_V": 0.267, "largest_force_left_eV_per_angstrom": 0.634, "dopants": {"Mg": {"effective_coordination_number": 4.17, "oxygen_bond_angstrom": 2.041, "share_of_its_oxygens_on_Si": 0.45, "share_of_its_oxygens_on_Hf": 0.74}}, "Si_O_Si_bridges": 37, "oxygens_on_one_Si": 22, "O_O_bonds": 0}, "structure_from_the_learned_potentials": {"cell_angstrom": [10.5, 10.5, 29.0], "elements": "O Si O Si O O O Si Si Si Si O O O O O O O Si O O O O O O O O Si Si O O O Si Si Si Si O O O O O Si O Si Si O O Si O O O Si Si Si O O Si O O O O O O O O O O Si Si O O Si O O O O Hf O Hf O Hf O O O O O O O Hf O O O O Hf O Hf Hf Hf Hf Hf O O O O O O O O Hf Hf O O O O O O O O Hf Hf O O Hf O Hf O O Hf O Hf O Hf O O Hf O Hf O Hf Hf O Hf O O Mg O O Mg O O Mg Mg O O O O O O Mg Mg O O Mg Mg Mg Mg Mg Mg", "tags": "111000110111011110001100110111010010110011110001111000000001000001000001122112111111121221121221221122221211112111222112122222222112112122121122111111111111111111111111", "positions_angstrom": [[6.325, 2.813, 15.85], [3.778, 2.218, 12.403], [6.865, 2.474, 10.166], [8.991, 2.382, 6.517], [5.299, 9.043, 7.416], [9.316, 6.219, 5.431], [2.887, 7.158, 13.873], [9.096, 8.525, 13.159], [4.609, 7.704, 7.999], [0.459, 4.62, 10.611], [6.843, 2.748, 11.758], [1.362, 0.198, 10.474], [9.418, 9.768, 7.778], [8.616, 7.288, 12.272], [6.9, 5.775, 9.931], [9.961, 6.152, 16.657], [4.254, 5.118, 9.815], [3.86, 3.095, 8.304], [1.38, 1.75, 6.876], [6.755, 5.609, 5.423], [8.855, 1.162, 15.875], [4.793, 7.637, 9.59], [10.026, 8.776, 5.43], [5.055, 3.831, 6.164], [6.958, 8.796, 15.957], [10.231, 9.571, 12.326], [8.08, 2.36, 7.871], [5.335, 6.231, 10.233], [6.558, 5.621, 18.768], [1.06, 5.612, 11.76], [10.437, 7.407, 7.628], [8.098, 1.975, 12.542], [5.292, 5.45, 6.097], [2.692, 6.386, 6.448], [2.625, 0.93, 9.651], [8.342, 5.941, 9.057], [5.242, 6.565, 11.801], [9.647, 5.355, 9.862], [0.071, 2.704, 6.789], [8.96, 0.892, 5.812], [1.754, 4.226, 9.692], [10.427, 1.004, 16.154], [10.342, 3.314, 11.387], [0.903, 9.258, 11.145], [9.948, 10.167, 6.28], [8.339, 5.241, 7.616], [8.464, 3.611, 5.598], [7.668, 1.438, 9.159], [8.874, 0.766, 9.9], [2.242, 8.79, 11.91], [5.418, 2.278, 12.369], [4.161, 2.634, 6.782], [5.199, 0.071, 7.931], [8.218, 5.172, 5.997], [0.951, 0.298, 6.278], [2.693, 2.35, 6.11], [10.4, 7.28, 5.998], [2.547, 5.174, 7.541], [3.906, 0.121, 8.909], [0.066, 8.502, 9.952], [8.208, 7.57, 8.897], [5.4, 6.366, 7.464], [3.919, 6.022, 5.414], [6.625, 0.3, 8.638], [1.715, 1.569, 8.439], [3.27, 1.808, 10.873], [4.995, 1.237, 6.805], [9.597, 8.398, 8.628], [3.162, 4.442, 8.869], [3.12, 7.67, 7.342], [1.366, 6.71, 5.596], [6.539, 9.425, 14.489], [3.3, 1.223, 13.598], [1.886, 9.664, 23.582], [1.886, 6.167, 23.586], [0.403, 8.17, 18.098], [10.091, 4.189, 15.983], [1.884, 2.664, 23.583], [4.061, 7.708, 15.621], [8.018, 5.614, 19.454], [4.403, 1.086, 15.905], [5.363, 8.41, 13.94], [2.988, 6.208, 19.12], [0.97, 5.163, 14.66], [6.061, 0.46, 14.704], [4.291, 4.417, 21.573], [4.573, 5.758, 15.406], [9.54, 4.422, 21.572], [3.036, 7.915, 23.158], [7.964, 8.09, 18.304], [10.259, 9.693, 20.03], [9.544, 7.914, 21.573], [4.824, 8.167, 17.556], [3.033, 0.915, 23.155], [6.811, 0.917, 21.769], [9.519, 7.901, 19.47], [0.45, 9.665, 22.053], [5.701, 6.166, 22.057], [4.052, 7.984, 19.432], [6.521, 9.505, 17.974], [9.537, 0.921, 21.57], [1.566, 4.417, 21.768], [9.577, 9.669, 23.521], [9.575, 2.669, 23.523], [5.51, 9.549, 19.807], [9.578, 6.166, 23.528], [8.002, 0.319, 18.412], [7.228, 4.279, 12.154], [2.014, 2.494, 17.812], [9.401, 4.123, 19.373], [6.815, 4.418, 21.767], [5.604, 6.425, 19.847], [0.334, 2.642, 19.866], [3.218, 2.625, 19.353], [4.287, 0.916, 21.573], [7.138, 6.166, 23.586], [4.328, 9.667, 23.53], [3.646, 3.068, 16.532], [5.286, 4.323, 16.508], [8.282, 0.917, 23.154], [0.788, 10.288, 15.533], [4.328, 6.164, 23.526], [8.287, 7.916, 23.157], [1.57, 7.916, 21.767], [3.033, 4.414, 23.157], [7.134, 2.668, 23.584], [6.818, 7.915, 21.769], [5.697, 2.668, 22.056], [7.136, 9.665, 23.583], [9.501, 1.026, 19.498], [2.931, 0.759, 17.376], [5.698, 9.665, 22.058], [8.2, 2.608, 19.767], [6.723, 5.89, 17.157], [0.448, 2.667, 22.054], [2.23, 7.345, 16.485], [8.285, 4.417, 23.156], [1.562, 0.916, 21.766], [1.298, 6.344, 18.032], [0.45, 6.167, 22.057], [5.593, 0.746, 17.465], [2.294, 5.339, 13.276], [4.292, 7.922, 21.576], [4.324, 2.666, 23.525], [7.514, 2.005, 17.38], [0.298, 0.908, 17.815], [0.124, 6.137, 19.809], [1.66, 9.686, 17.56], [3.591, 9.728, 15.413], [2.77, 9.423, 19.282], [9.74, 1.363, 11.395], [7.61, 1.93, 14.54], [1.058, 4.352, 17.78], [3.26, 3.717, 12.756], [0.728, 2.434, 15.895], [7.81, 9.503, 13.475], [8.913, 3.538, 17.496], [8.808, 3.787, 14.605], [7.124, 6.181, 12.168], [8.242, 7.26, 16.451], [9.648, 8.004, 14.582], [5.57, 4.261, 18.587], [2.169, 10.196, 14.123], [3.842, 0.646, 19.423], [4.019, 8.01, 12.467], [3.849, 4.463, 19.658], [9.046, 3.839, 12.756], [0.657, 7.088, 15.249]]}, "structure_after_r2SCAN": {"cell_angstrom": [10.5, 10.5, 29.0], "elements": "O Si O Si O O O Si Si Si Si O O O O O O O Si O O O O O O O O Si Si O O O Si Si Si Si O O O O O Si O Si Si O O Si O O O Si Si Si O O Si O O O O O O O O O O Si Si O O Si O O O O Hf O Hf O Hf O O O O O O O Hf O O O O Hf O Hf Hf Hf Hf Hf O O O O O O O O Hf Hf O O O O O O O O Hf Hf O O Hf O Hf O O Hf O Hf O Hf O O Hf O Hf O Hf Hf O Hf O O Mg O O Mg O O Mg Mg O O O O O O Mg Mg O O Mg Mg Mg Mg Mg Mg", "tags": "111000110111011110001100110111010010110011110001111000000001000001000001122112111111121221121221221122221211112111222112122222222112112122121122111111111111111111111111", "positions_angstrom": [[6.797, 2.562, 15.549], [3.916, 2.125, 12.325], [6.917, 2.572, 10.104], [8.991, 2.382, 6.517], [5.299, 9.043, 7.416], [9.316, 6.219, 5.431], [3.18, 7.27, 13.635], [9.343, 8.004, 13.079], [4.609, 7.704, 7.999], [0.549, 4.792, 10.539], [6.89, 2.795, 11.71], [1.3, 0.214, 10.499], [9.418, 9.768, 7.778], [8.635, 6.594, 12.588], [6.916, 5.681, 9.846], [10.521, 5.854, 16.459], [4.253, 5.113, 9.777], [3.86, 3.095, 8.304], [1.38, 1.75, 6.876], [6.755, 5.609, 5.423], [9.383, 0.9, 15.426], [4.876, 7.601, 9.605], [10.026, 8.776, 5.43], [5.055, 3.831, 6.164], [7.26, 8.521, 15.54], [10.584, 8.808, 12.316], [8.08, 2.36, 7.871], [5.413, 6.131, 10.197], [7.166, 5.296, 18.338], [1.337, 5.829, 11.527], [10.437, 7.407, 7.628], [8.237, 2.11, 12.344], [5.292, 5.45, 6.097], [2.692, 6.386, 6.448], [2.606, 0.905, 9.647], [8.342, 5.941, 9.057], [5.094, 6.366, 11.752], [9.718, 5.487, 9.817], [0.071, 2.704, 6.789], [8.96, 0.892, 5.812], [1.758, 4.166, 9.641], [10.936, 0.711, 15.743], [10.374, 3.604, 11.401], [1.062, 9.144, 11.051], [9.948, 10.167, 6.28], [8.339, 5.241, 7.616], [8.464, 3.611, 5.598], [7.665, 1.451, 9.156], [8.896, 0.804, 9.892], [2.572, 8.903, 11.627], [5.534, 2.114, 12.253], [4.161, 2.634, 6.782], [5.199, 0.071, 7.931], [8.218, 5.172, 5.997], [0.951, 0.298, 6.278], [2.693, 2.35, 6.11], [10.4, 7.28, 5.998], [2.547, 5.174, 7.541], [3.906, 0.121, 8.909], [0.182, 8.5, 9.836], [8.208, 7.57, 8.897], [5.4, 6.366, 7.464], [3.919, 6.022, 5.414], [6.625, 0.3, 8.638], [1.715, 1.569, 8.439], [3.284, 1.755, 10.85], [4.995, 1.237, 6.805], [9.597, 8.398, 8.628], [3.162, 4.442, 8.869], [3.12, 7.67, 7.342], [1.366, 6.71, 5.596], [6.937, 9.237, 14.096], [3.57, 1.066, 13.507], [2.51, 9.309, 23.137], [2.511, 5.811, 23.141], [1.019, 7.852, 17.707], [10.643, 3.969, 15.565], [2.508, 2.309, 23.137], [4.609, 7.534, 15.274], [8.651, 5.355, 18.979], [4.845, 0.934, 15.544], [5.822, 8.193, 13.447], [3.6, 5.858, 18.75], [1.446, 5.132, 14.33], [6.506, 0.267, 14.345], [4.915, 4.061, 21.128], [5.37, 5.638, 14.744], [10.164, 4.067, 21.126], [3.661, 7.56, 22.713], [8.533, 7.878, 17.864], [10.775, 9.349, 19.581], [10.168, 7.559, 21.128], [5.374, 7.835, 17.19], [3.657, 0.56, 22.71], [7.436, 0.562, 21.324], [10.085, 7.544, 19.017], [1.075, 9.309, 21.608], [6.326, 5.811, 21.612], [4.62, 7.657, 19.043], [7.035, 9.24, 17.552], [10.161, 0.566, 21.125], [2.19, 4.061, 21.323], [10.201, 9.313, 23.076], [10.199, 2.314, 23.077], [6.129, 9.176, 19.405], [10.203, 5.811, 23.083], [8.47, 0.101, 17.967], [7.014, 4.318, 12.238], [2.422, 2.188, 17.548], [10.046, 3.859, 18.908], [7.44, 4.062, 21.322], [6.205, 6.062, 19.42], [0.934, 2.266, 19.382], [3.786, 2.304, 18.938], [4.911, 0.561, 21.127], [7.762, 5.811, 23.14], [4.952, 9.312, 23.085], [4.186, 2.941, 16.161], [5.805, 4.127, 16.041], [8.906, 0.562, 22.709], [1.267, 9.941, 15.159], [4.952, 5.808, 23.081], [8.911, 7.56, 22.712], [2.195, 7.56, 21.321], [3.657, 4.059, 22.711], [7.759, 2.313, 23.138], [7.442, 7.56, 21.323], [6.322, 2.312, 21.611], [7.761, 9.31, 23.138], [10.007, 0.68, 19.06], [3.363, 0.544, 16.932], [6.323, 9.31, 21.612], [8.8, 2.344, 19.334], [7.238, 5.658, 16.744], [1.072, 2.311, 21.608], [2.872, 7.003, 16.186], [8.909, 4.061, 22.711], [2.186, 0.56, 21.321], [1.904, 6.012, 17.669], [1.074, 5.812, 21.612], [5.958, 0.46, 17.185], [2.696, 5.423, 12.911], [4.917, 7.566, 21.13], [4.949, 2.31, 23.08], [7.958, 1.9, 17.191], [0.774, 0.559, 17.402], [0.73, 5.802, 19.42], [2.197, 9.413, 17.207], [4.153, 9.485, 15.084], [3.384, 9.134, 18.842], [9.838, 1.741, 11.183], [8.108, 1.809, 14.269], [1.546, 4.036, 17.456], [3.42, 3.622, 12.646], [1.215, 2.158, 15.528], [8.223, 9.191, 13.126], [9.461, 3.264, 17.089], [9.17, 3.788, 14.357], [6.646, 6.155, 12.915], [8.73, 6.938, 16.078], [9.891, 7.66, 14.566], [6.244, 3.899, 18.124], [2.644, 9.84, 13.793], [4.509, 0.362, 18.86], [4.27, 8.085, 12.095], [4.504, 4.108, 19.206], [8.968, 4.417, 12.577], [1.129, 7.023, 15.054]]}, "run_times": ["melt and quench of 2 cells with the learned potential PET-MAD, 64 runs (168 atoms): 2,048 to 5,435 s each on 4 vCPUs (AMD EPYC, Intel Xeon).", "r²SCAN relaxation, 128 runs (168 atoms): 111 to 1,016 s each on 16 vCPUs (AMD EPYC, Intel Xeon).", "HSE06 single point, 4 runs (168 atoms): 385 to 671 s each on 16 vCPUs (AMD EPYC, Intel Xeon)."]}